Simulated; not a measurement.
{"formula": "Cs3PaU2As6", "space_group": "C2/m", "property": "electric field gradients and quadrupole couplings", "method": {"name": "r²SCAN+rVV10", "program": "dft", "known_error": "In our tests on 74 crystals, none a known magnet or with a U, 83 quadrupole couplings lay typically 10% from the measured ones, but small ones can be far off, and in four salts with nearly degenerate d orbitals Fe's Mössbauer splittings were mostly 1.6 to 3 times too large."}, "notes": ["The gradients are for atoms at rest. Vzz is the tensor's principal value of largest size. A coupling is the size of eQVzz/h, for the isotope's tabulated quadrupole moment Q (Stone, IAEA, INDC(NDS)-0833, 2021). A site's number counts its element's sites in the structure's order.", "Spin–orbit coupling is left out, which can move the gradients at and beside Pa and U. In our tests it moved some heavy elements' by next to nothing, and Bi's in Bi₂Se₃ by over half.", "The gradients are those of the magnetic state, whose order, uneven filling of the orbitals or slight distortion can give a site a gradient or an asymmetry that the structure's symmetry forbids. Where it makes a site's atoms differ, the largest is given. An NQR line leaves out the hyperfine field of that order, which would split it.", "The remaining notes are on the crystal's structure and ground state.", "Few compounds of Pa have been made, so a missing competing phase is likelier than usual.", "A partly filled 5f shell has several states in r²SCAN, and a calculation can end in one that is up to 0.1 eV per atom above the lowest, with another gap and another ranking of the magnetic orders.", "The ground state's moments on uranium are the spins alone, without the orbital moments that spin–orbit coupling brings. The real moments on uranium, and their order, may be quite different, or they may vanish.", "With spin–orbit coupling a gap in r²SCAN+rVV10 is usually too narrow, so it needn't be nearer the real one than the gap without.", "r²SCAN+rVV10 can choose the wrong magnetic order, or give one to a crystal that really has none."], "caution": "The crystal's structure or ground state is in some doubt; see the notes after the results.", "values": {"sites": {"Cs1": {"Vzz_1e21_V_per_m2": -15.8, "asymmetry": 0.0, "isotope": "133Cs", "quadrupole_coupling_size_MHz": 1.31, "highest_NQR_line_MHz": 0.281}, "Cs2": {"Vzz_1e21_V_per_m2": -15.8, "asymmetry": 0.0, "isotope": "133Cs", "quadrupole_coupling_size_MHz": 1.31, "highest_NQR_line_MHz": 0.281}, "Pa": {"Vzz_1e21_V_per_m2": null}, "U": {"Vzz_1e21_V_per_m2": null}, "As1": {"Vzz_1e21_V_per_m2": 3.76, "asymmetry": 0.43, "Vzz_axis": "at 55° to its shortest bond (to U)", "isotope": "75As", "quadrupole_coupling_size_MHz": 28.3, "highest_NQR_line_MHz": 14.6}, "As2": {"Vzz_1e21_V_per_m2": 3.76, "asymmetry": 0.43, "Vzz_axis": "at 55° to its shortest bond (to U)", "isotope": "75As", "quadrupole_coupling_size_MHz": 28.3, "highest_NQR_line_MHz": 14.6}}}, "structure": {"cell": {"a": 7.39, "b": 12.8, "c": 8.644, "beta": 106.56}, "sites": [["Cs", "2a", 0, 0, 0], ["Cs", "4g", 0, 0.3338, 0], ["Pa", "2d", 0, 0.5, 0.5], ["U", "4h", 0, 0.1667, 0.5], ["As", "4i", 0.222, 0, 0.6705], ["As", "8j", 0.2243, 0.3326, 0.6707]], "relaxed_in": "r²SCAN+rVV10", "starting_structure": "a calculated one from the Alexandria database"}, "ground_state": {"method": "r²SCAN+rVV10", "program": "dft", "energy_above_hull_meV_per_atom": 42, "magnetic_order": "antiferromagnetic"}, "notes_on_the_results": {"notes": ["In 10²¹ V/m², Vzz comes out as +27.4 (asymmetry 0.00) at Pa and +24.7 (asymmetry 0.00) at U. That isn't given as a value, since the f shell may be partly filled, and this calculation can't be relied on for which of its orbitals are filled.", "By Löwdin's projections, As1's p orbital along the axis of Vzz holds 1.19 electrons, and the two across it 1.22 each on average; As2's p orbital along the axis of Vzz holds 1.19 electrons, and the two across it 1.22 each on average. These counts move charge from anions to cations, so they compare only between sites with like neighbours, and to about 0.03 electron. In our tests an imbalance of under 0.2 electron followed the gradient poorly.", "The remaining notes are on the crystal's structure and ground state.", "At its size, the gap in r²SCAN+rVV10 is typically 20 to 40% too narrow, by our tests, and can be under half the real one."]}, "run_times": {"this_property": ["r²SCAN+rVV10 single point with electric field gradients (12 atoms, 100 k-points, spin-polarised): 2.1 min on 16 vCPUs (Intel Xeon).", "r²SCAN+rVV10 single point (12 atoms, 100 k-points, spin-polarised): 2.8 min on 16 vCPUs (Intel Xeon).", "Together these used 77 vCPU-minutes."]}}